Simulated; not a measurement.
{"formula": "LaErO3", "space_group": "Pnma", "property": "lattice thermal conductivity", "of": {"temperature_K": 300}, "method": {"name": "the phonons' Boltzmann equation with three-phonon, four-phonon and isotope scattering, and wave-like tunnelling between branches, on forces from r²SCAN", "program": "Our DFT code, phono3py 4.13 and FourPhonon 1.3, with our own scripts for the force constants", "known_error": "In our test of r²SCAN near 300 K on 7 crystals with such strongly damped phonons, it was typically a factor of 1.4 from the measured value, and mostly too low."}, "notes": ["The conductivity is a mean over directions, for the perfect lattice as it is at 0 K, whether or not that survives to this temperature.", "The force constants were fitted to the forces in 70 randomly displaced supercells, with Born charges found by perturbation theory in our DFT code with r²SCAN.", "The strongest bonds set the cubic forces' share, which says little of a loosely held atom.", "The carriers' medians are weighted by the heat that each mode carries, and that of the free path needn't be the product of the other two. These medians follow whichever modes still carry the heat, so more scattering can raise them.", "Branches are counted from the lowest at each wavevector.", "The phonons' mesh has 315 wavevectors, and a listed mode's share of the heat is that of all its equivalent wavevectors together. The modes nearest Γ also stand for the longer waves that the mesh misses, so their shares, and those of the lowest frequencies, depend on the mesh. The four-phonon rates are sampled at random, so the lifetime and share of a mode that is scattered mostly that way can be far off.", "Tunnelling between branches is in the conductivity, and is left out of the shares of the heat and of the medians.", "The 4f levels of Er, which scatter phonons and hold heat in a real crystal, are left out.", "An element's sites are numbered in the order in which the structure lists them.", "Wavevectors q are in the reciprocal axes of the conventional cell.", "Our tests of these vibrations against measurement had no crystal with a partly filled 4f shell in the core.", "The remaining notes are on the crystal's structure and ground state.", "Er is calculated as trivalent, with its 4f electrons held in the core, so their moment and levels are left out. Its PAW file is pslibrary's, regenerated with an added f projector that was set by agreement with VASP.", "The gap in r²SCAN is usually too narrow, but the 4f levels that are left out, above all Pr's and Tb's, can really lie inside a wide gap, and make the real one narrower still."], "caution": "Some of these results are doubtful; see the notes after them.", "values": {"conductivity_W_per_m_K": 2.3, "conductivity_by_axis_W_per_m_K": {"a": 2.3, "b": 2.3, "c": 2.2}, "isotopically_pure_conductivity_W_per_m_K": 2.3, "conductivity_in_100_nm_grains_W_per_m_K": 1.8, "conductivity_by_axis_within_one_100_nm_grain_W_per_m_K": {"a": 1.8, "b": 1.8, "c": 1.7}, "frequency_below_which_heat_is_carried_in_100_nm_grains_cm-1": {"50%": 61, "90%": 306}, "percent_of_heat_by_the_lowest_three_branches_in_100_nm_grains": 55, "lattice_thermal_diffusivity_mm2_per_s": 0.98, "isochoric_heat_capacity_MJ_per_m3_K": 2.34, "heat_carriers": {"median_free_path_nm": 27, "median_speed_km_per_s": 2.7, "median_lifetime_ps": 7.8, "percent_of_heat_capacity_that_carries_half_the_heat": 0.34}, "frequency_below_which_heat_is_carried_cm-1": {"50%": 48, "90%": 262}, "percent_of_heat_by_frequency_cm-1": {"0 to 50": 52, "50 to 100": 22, "100 to 150": 8, "150 to 200": 4, "200 to 250": 2, "250 to 300": 3, "300 to 350": 2, "350 to 400": 2, "over 400": 3}, "percent_of_heat_by_branch": {"1": 21, "2": 20, "3": 27, "4": 2, "5": 1, "6": 1, "7 to 60": 29}, "modes_that_carry_the_most_heat": [{"branch": 3, "at": "q = (1/7, 0, 0)", "equivalent_wavevectors": 2, "frequency_cm-1": 45, "speed_km_per_s": 5.5, "lifetime_ps": 23, "percent_of_heat": 7.1}, {"branch": 1, "at": "q = (0, 0, 1/9)", "equivalent_wavevectors": 2, "frequency_cm-1": 19, "speed_km_per_s": 2.9, "lifetime_ps": 93, "percent_of_heat": 5.7}, {"branch": 3, "at": "q = (1/7, 1/5, 0)", "equivalent_wavevectors": 4, "frequency_cm-1": 62, "speed_km_per_s": 5.1, "lifetime_ps": 12, "percent_of_heat": 5.1}, {"branch": 3, "at": "q = (0, 1/5, 0)", "equivalent_wavevectors": 2, "frequency_cm-1": 40, "speed_km_per_s": 4.7, "lifetime_ps": 19, "percent_of_heat": 4.1}, {"branch": 1, "at": "q = (0, 1/5, 0)", "equivalent_wavevectors": 2, "frequency_cm-1": 24, "speed_km_per_s": 2.9, "lifetime_ps": 48, "percent_of_heat": 4.1}, {"branch": 3, "at": "q = (0, 0, 1/9)", "equivalent_wavevectors": 2, "frequency_cm-1": 36, "speed_km_per_s": 5.5, "lifetime_ps": 16, "percent_of_heat": 3.6}, {"branch": 3, "at": "q = (0, 1/5, 1/9)", "equivalent_wavevectors": 4, "frequency_cm-1": 54, "speed_km_per_s": 5.0, "lifetime_ps": 7.8, "percent_of_heat": 3.0}, {"branch": 2, "at": "q = (1/7, 1/5, 1/9)", "equivalent_wavevectors": 8, "frequency_cm-1": 38, "speed_km_per_s": 2.7, "lifetime_ps": 13, "percent_of_heat": 2.8}], "heat_capacity_weighted_anharmonic_linewidth_percent_of_frequency": 5.2, "cubic_forces_at_classical_thermal_displacements_percent_of_harmonic": 15, "four_phonon_percent_of_heat_carrying_phonons_scattering": 23, "tunnelling_percent_of_conductivity": 22}, "structure": {"cell": {"a": 6.045, "b": 8.436, "c": 5.848}, "sites": [["La", "4c", 0.0491, 0.25, 0.4851], ["Er", "4a", 0, 0, 0], ["O", "4c", 0.4458, 0.25, 0.6242], ["O", "8d", 0.195, 0.566, 0.6932]], "relaxed_in": "r²SCAN", "starting_structure": "a measured one from the Crystallography Open Database"}, "ground_state": {"method": "r²SCAN", "program": "our DFT code", "energy_above_hull_meV_per_atom": 4, "magnetic_order_without_4f_moments": "none"}, "notes_on_the_results": {"notes": ["The conductivity would be 27% higher without four-phonon scattering, and unchanged in the relaxation-time approximation.", "Our own correction for the longest sound waves, which phono3py's mesh samples poorly, gives 15% of the conductivity.", "The grains' walls are taken to scatter every phonon. The conductivity in grains includes 0.50 W/(m K) of tunnelling, which was calculated again with the walls' scattering added to the modes' widths. The values by axis within one grain include tunnelling.", "Tunnelling isn't calculated again for the mean values without four-phonon scattering and with one isotope of each element, but is held at 0.50 W/(m K).", "By the fitted force constants, the lowest optical mode at Γ is 73 cm⁻¹, with 52% of its kinetic energy on O (50% on O2), 34% on Er and 14% on La; and the lowest mode of the waves that double the cell, at q = (1/2, 0, 1/2), is 27 cm⁻¹, moving the atoms mostly along b, with 56% of its kinetic energy on La, 23% on O (22% on O2) and 21% on Er. Under 40 cm⁻¹ the fit can be off by tens of cm⁻¹, and can hide a weak instability. A mode can be low because its atoms are heavy, so these shares needn't show which atom is held most loosely.", "At 300 K its phonons are strongly damped. Heat then also shifts their frequencies, which is left out, and can change the value by a third or more.", "A separate calculation of its harmonic spectrum, by frozen waves, found no imaginary mode at its own wavevectors.", "The remaining notes are on the crystal's structure and ground state.", "Learned potentials relaxed some other structures of this formula and put them higher, and DFT didn't calculate them, so one may still be lower."]}, "run_times": {"this_property": ["Drawing of randomly displaced supercells: 2 s on 4 vCPUs (AMD EPYC).", "Our DFT code, r²SCAN single point, 58 runs: from 9 s (80 atoms, 3 k-points) to 37 s (100 atoms, 6 k-points) on 16 vCPUs (AMD EPYC), summing to 17 min.", "Our DFT code, r²SCAN single point, 16 runs: from 23 s to 32 s (both of those: 60 atoms, 4 k-points) on 4 vCPUs (AMD EPYC), summing to 7.8 min.", "Our DFT code, r²SCAN DFPT permittivity and Born charges with their ground state (20 atoms, 36 k-points, 144-point k-mesh for the field's response in a reduced basis): 2.1 min on 16 vCPUs (AMD EPYC).", "phono3py and FourPhonon, phonon Boltzmann transport with three-phonon scattering and randomly sampled four-phonon processes, after a fit of force constants to given forces (20 atoms, 315 three-phonon q-points): 6.4 min on 16 vCPUs (Intel Xeon).", "Together these used 7.3 vCPU-hours."]}}